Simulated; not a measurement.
{"formula": "Sc3CrO6", "space_group": "R-3", "property": "the electronic and static permittivities, Born charges and optical vibrations at Γ", "method": {"name": "the dielectric response, starting from the crystal as relaxed in PBE0", "program": "our DFT code", "run_in": "PBE0", "as_run": ["Our DFT code calculated the response to a field and the vibrations at Γ by perturbation theory in PBE0, for the relaxed crystal, in its magnetic order and averaged over that order's domains. The force constants come from a coarser k-mesh than usual, on which soft polar vibrations come out too soft."], "by_quantity": ["birefringence: PBE0, of the electrons alone, at long wavelengths; in size", "refractive index: PBE0, of the electrons alone, at long wavelengths"], "in_general": "Perturbation theory gives the electronic permittivity and, except in most magnets, the Born charges. Where it can't take the ground state's functional, another stands in. Harmonic vibrations give the ions' part. Against measurements, r²SCAN's electronic permittivity was typically 5% off (HSE06's 2%), at worst 31% high or 66% low, and the top frequency 3%. Across 120 crystals, r²SCAN's static permittivity was typically 4% off below 20, and 21% above. Our DFT code gives the electrons' response and force constants. A repeat uses VASP. Our own scripts take slopes where runs give only forces or Berry phases, impose symmetry and sum rules, find the modes, and apply Gonze and Lee's formulas."}, "caution": "Some of these results are doubtful; see the notes after them.", "values": {"electronic_permittivity": 4.1, "static_permittivity": 12.7, "refractive_index": 2.025, "birefringence": 0.017, "lowest_optical_vibration_at_Γ_in_cm⁻¹": 170, "highest_vibration_at_Γ_without_the_longitudinal_shift_in_cm⁻¹": 710, "highest_vibration_at_Γ_with_the_longitudinal_shift_in_cm⁻¹": 751}, "structure": {"cell": {"a": 8.753, "c": 10.216}, "sites": [["Sc", "18f", 0.0426, 0.2673, 0.2052], ["Cr", "3a", 0, 0, 0], ["Cr", "3b", 0, 0, 0.5], ["O", "18f", 0.0253, 0.2088, 0.4011], ["O", "18f", 0.0273, 0.1865, 0.8786]], "relaxed_in": "PBE0", "starting_structure": "a calculated one from the Alexandria database"}, "notes_on_the_results": {"notes": ["Our DFT code calculated the response to a field and the vibrations at Γ by perturbation theory in PBE0, for the relaxed crystal, in its magnetic order and averaged over that order's domains. The force constants come from a coarser k-mesh than usual, on which soft polar vibrations come out too soft.", "Electronic permittivity ε∞, with the ions held: 4.12 in the plane of a and b and 4.05 along c, with a mean of 4.10. Well below the gap and above the vibrations, the mean gives a refractive index of 2.025, and the birefringence is 0.017, with the lower index for a field along c.", "Born charges in e, as means over directions: Sc +3.69, Cr1 +3.06 (principal values +2.72, +2.72 and +3.72), Cr2 +3.16 (principal values +2.40, +3.53 and +3.53), O1 −2.36 (principal values −3.01, −2.08 and −1.99), O2 −2.37 (principal values −2.99, −2.45 and −1.68).", "Static permittivity, with the ions free and the cell held: 13.0 in the plane of a and b and 11.9 along c, with a mean of 12.7. Of the 8.56 that the ions add to the mean, 1.76 comes from the vibration at 320 cm⁻¹ (kinetic energy 45% O, 32% Sc and 23% Cr), 1.48 from that at 409 cm⁻¹ (65% O, 22% Cr and 13% Sc) and 1.00 from that at 410 cm⁻¹ (71% O, 18% Cr and 11% Sc). The lowest vibration that adds 0.1 or more is at 250 cm⁻¹ (66% Sc, 17% O and 17% Cr), and adds 0.11. The polar vibrations' mean frequency, weighted by what each adds and taken over inverse squares, is 385 cm⁻¹.", "Optical vibrations at Γ, without the longitudinal shift, run from 170 to 710 cm⁻¹, and number 57. The lowest one's kinetic energy is 59% Sc, 28% O and 13% Cr, and the highest one's 97% O. With the field that a long polar wave brings, the highest frequency in any direction is 751 cm⁻¹, and that vibration's kinetic energy is 72% O and 20% Sc."]}, "run_times": {"this_calculation": ["Our DFT code, PBE0 DFPT Γ-point phonons with their ground state (40 atoms, 2×2×2 k-mesh, spin-polarised): 2.1 h on 32 vCPUs (AMD EPYC).", "Our DFT code, PBE0 single point (40 atoms, 9 k-points, spin-polarised): 51 s on 16 vCPUs (AMD EPYC).", "Our DFT code, PBE0 DFPT permittivity and Born charges with their ground state (40 atoms, 9 k-points, spin-polarised): 8.7 min on 32 vCPUs (AMD EPYC).", "Together these used 73 vCPU-hours."]}}